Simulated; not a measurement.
{"material": "amorphous La₇₇Lu₂₃ oxynitride with 14% N", "nominal_atomic_percent": {"La": 32.06, "Lu": 9.58, "N": 8.17, "O": 50.19}, "how_its_cells_were_made": "The learned potential PET-MAD-S 1.6 cooled 6 melts of about 98 atoms (starting temperature 4000 to 4500 K) at 87 to 99 K/ps, with its pressure corrected to DFT's, to 45% of their starting temperature, and then to 300 K in a few ps. VASP, in r²SCAN+rVV10 without spin, then relaxed each glass's atoms and volume at 0 K. Springs kept the hot anions from pairing. So fast a quench leaves more disorder than a real glass has, and the composition may really crystallise or unmix.", "cells": 6, "density": {"method": "The volume that VASP's r²SCAN+rVV10 gave after the learned potential's quench.", "known_error": "It was 4% from the measured density (root mean square) in 45 oxide glasses and dense films.", "g_per_cm3": 6.73}, "thermal_conductivity": {"method": "Calculated by the harmonic theory of Allen and Feldman, in r²SCAN+rVV10 without spin, by our plane-wave PAW DFT code. That relaxed each cell's atoms again at its volume, to 0.003 eV/Å, and found its force constants by perturbation theory, at 500 eV and Γ. They were interpolated to 4×4×4 wavevectors, with the long-ranged forces of the Born charges. A mode's diffusivity sums its couplings to the others by the heat flux, and we gave that sum's delta function a Gaussian's standard deviation of 0.76 to 0.81 meV, which is four spacings of the lower half of the modes. The modes have Bose–Einstein statistics, and the structure is frozen at every temperature. Anharmonicity, the long free paths of sound waves, any electrons' heat and a film's interfaces are left out.", "known_error": "It usually reads low, and it failed its check on films. For about 55 bulk oxide glasses at room temperature, it gave a median 0.8 of the measured value, and 0.65 to 1.1 for eight in ten. About a quarter of those were measured as diffusivities, which we multiplied by our own heat capacities. For 19 oxide and nitride films the median was 0.8 too, but that range was 0.5 to 1.6, and it predicted the changes between one laboratory's films no better than assuming none. In–Zn and In–Ga–Zn oxides read 0.45 to 0.75, and no oxide of Hf or Zr could be checked. Other temperatures are nearly unchecked, and the cold values can be much lower still, as Si₃N₄'s was at 100 K.", "numerical_tests": "In tests on three to fourteen oxide cells each, other k-points, a higher cutoff or HSE06 moved the value at 300 K by under 2%. Twice the atoms moved Al₂O₃'s by 2%, and SiO₂'s by −1 ± 8%. VASP's force constants, with our own sum, agreed within 3% in two cells.", "cautions": ["Some of these results are doubtful; see the notes after them."], "at_300_k_w_per_m_k": 0.703, "its_standard_error_over_the_cells": 0.02, "by_cell_at_300_k_w_per_m_k": {"1": 0.701, "2": 0.609, "3": 0.757, "4": 0.708, "5": 0.737, "6": 0.707}, "thermal_diffusivity_at_300_k_mm2_per_s": 0.344, "by_temperature_w_per_m_k": {"100 K": 0.433, "150 K": 0.551, "200 K": 0.626, "250 K": 0.673, "300 K": 0.703, "400 K": 0.739, "500 K": 0.757, "600 K": 0.768}, "notes_on_the_results": {"cautions": ["In cell 1, the Bragg reflections are near or over our limit for a glass, so there may be some crystalline order.", "In cells 2 and 3, some interpolated modes away from Γ are imaginary, and are left out."]}}, "minimum_thermal_conductivity": {"method": "Cahill and Pohl's formula, for comparison, with the speeds of sound from Voigt's averages of VASP's r²SCAN+rVV10 elastic constants. For those a learned potential proposed how the ions follow a strain.", "known_error": "For about 75 oxides and nitrides, the value at 300 K was a median 1.0 times the measured one, and 0.7 to 1.6 for eight in ten. Such cells' Young's moduli average about a fifth under the measured ones, so the speeds are probably a tenth low.", "longitudinal_and_transverse_speeds_km_per_s": [4.32, 2.11], "at_300_k_w_per_m_k": 0.66, "at_high_temperature_w_per_m_k": 0.71}, "thermodynamics": {"method": "Our harmonic sums over the same r²SCAN+rVV10 modes of our DFT code, at constant volume.", "known_error": "They weren't checked against measurements. They leave out anharmonicity, expansion, the glass transition and the configurational entropy.", "heat_capacity_j_per_g_k": {"100 K": 0.161, "150 K": 0.221, "200 K": 0.261, "250 K": 0.286, "300 K": 0.303, "400 K": 0.323, "500 K": 0.333, "600 K": 0.339}, "vibrational_entropy_at_300_k_j_per_k_and_mole_of_atoms": 27.2, "zero_point_energy_mev_per_atom": 48.1}, "vibrations": {"method": "Our sums over the same harmonic r²SCAN+rVV10 modes and Allen–Feldman diffusivities of our DFT code, with the cells pooled. A participation ratio is 1 where all atoms share a mode's energy equally.", "known_error": "They weren't checked against measurements. In four cells of various glasses, VASP's wavenumbers agreed within about 5 cm⁻¹ (root mean square). So small a cell describes the lowest band poorly, and overstates a localised mode's participation ratio.", "columns": ["per cent of the modes", "their mean diffusivity in mm²/s", "per cent of the conductivity at 300 K", "their mean participation ratio at Γ", "per cent of the infrared intensity at Γ, by the Born charges of every cell"], "by_wavenumber_per_cm": {"0 to 50": [4.1, 0.7, 9.7, 0.27, 0.4], "50 to 100": [13.3, 0.479, 21.4, 0.3, 1.7], "100 to 150": [14.3, 0.404, 19.0, 0.33, 3.8], "150 to 200": [11.7, 0.29, 10.9, 0.37, 9.4], "200 to 250": [9.5, 0.252, 7.4, 0.35, 20.8], "250 to 300": [10.0, 0.296, 8.7, 0.32, 22.9], "300 to 350": [9.5, 0.287, 7.6, 0.31, 18.7], "350 to 400": [8.0, 0.237, 5.0, 0.28, 9.2], "400 to 450": [4.9, 0.22, 2.6, 0.24, 5.5], "450 to 500": [4.4, 0.283, 2.8, 0.28, 2.9], "500 to 550": [4.8, 0.3, 3.0, 0.28, 2.2], "550 to 600": [3.6, 0.26, 1.7, 0.18, 1.4], "600 to 650": [1.6, 0.101, 0.3, 0.07, 0.7], "650 to 700": [0.3, 0.025, 0.0, 0.03, 0.3], "700 to 750": [0.1, 0.027, 0.0, 0.02, 0.1]}}, "dielectric_response": {"method": "Perturbation theory in r²SCAN+rVV10 by our DFT code, on a shifted 2×2×2 mesh, with the ions' part from the harmonic modes at Γ. One soft mode can dominate that part in a cell, so these are medians over every cell.", "known_error": "These weren't themselves checked against measurements. In 356 oxide cells both constants were a median 2% above those of a method in VASP, whose static constant erred by about 25% against measured oxides. That one was 1.6 to 1.8 times too high for five of nine films with much La or Zr, and only 0.4 to 0.6 of the four highest measured constants, those of Nb₂O₅, SrTa₂O₆, LaLuO₃ and a bismuth borate.", "electronic_dielectric_constant": 4.68, "static_dielectric_constant": 24.8, "mean_born_charges_e": {"La": 4.0, "Lu": 3.4, "N": -3.3, "O": -2.67}}, "run_times": ["r²SCAN+rVV10 relaxation, perturbation theory with a field and Allen–Feldman sums in our DFT code, 6 runs (96 to 101 atoms): 880 to 953 s each on 16 vCPUs (AMD EPYC, Intel Xeon)."]}